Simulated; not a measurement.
{"property": "core-level binding energies and their shifts (XPS)", "surface": "α-cristobalite SiO₂(101) with 4.9 single silanols per nm²", "species": "What this step leaves on the surface.", "step": "Co-reactant's ligand exchange, on α-cristobalite SiO₂(101) with 4.9 single silanols per nm²: first FeCp₂ binds at O–H and loses Cp as CpH; and in this step H₂S replaces the grafted group's Cp with SH, releasing CpH", "equation": "O–Fe(C₅H₅)* + H₂S → O–Fe(SH)* + CpH", "notation": "A star marks what is bound to the surface. The atoms before a grafted atom count the surface's hydrogens that its ligands have taken, and it may be bonded to more. Cp is cyclopentadienyl.", "molecules": ["FeCp₂, bis(cyclopentadienyl)iron", "H₂S, hydrogen sulfide", "CpH, cyclopentadiene"], "structure_from": "r²SCAN+rVV10 in our DFT code relaxed it, after a search with a learned potential. In that functional the step's energy is +0.06 eV, where a negative one is downhill. That doesn't show that the step occurs, and the product may have lower forms.", "series": ["Core levels after a step on α-cristobalite SiO₂(101) with 4.9 single silanols per nm²: first M(C₅H₅)₂ binds at O–H and loses Cp as CpH; and in this step H₂S replaces the grafted group's Cp with SH, releasing CpH, changing the central atom M", "Core levels after a step on α-cristobalite SiO₂(101) with 4.9 single silanols per nm²: first FeL₂ binds at O–H and loses L as HL; and in this step H₂S replaces the grafted group's L with SH, releasing HL, changing the ligand L", "Core levels after a step on α-cristobalite SiO₂(101) with 4.9 single silanols per nm²: first FeCp₂ binds at O–H and loses Cp as CpH; and in this step HY replaces the grafted group's Cp with Y, releasing CpH, changing the molecule HY"], "slab": "The slab was cut from the bulk crystal, with two sheets of tetrahedra. Its lowest layers are held at the bulk's places, and their cut bonds are capped with H. Its top was annealed with the learned potential PET-MAD-S 1.6, and r²SCAN+rVV10 then chose among several forms. Here its cell has 64 O, 32 Si, 16 H, Fe and S in all, on 1.63 nm², which makes 0.61 of the added species per nm².", "definition": "A binding energy is the energy that takes one electron out of that atom's core shell, with the other electrons relaxed and the nuclei held, as in the main line of an X-ray photoelectron spectrum (XPS). It counts from the clean face's vacuum level, with the substrate's own lines held where they are on the clean face, as spectra are aligned in practice. A measured spectrum counts from the sample's Fermi level, and so lies several eV lower, so it's the distances between the lines here, the substrate's included, that compare with one. A shift is this line less the other, so that a positive one is a higher binding energy. Its initial-state part is the change in the depth of the shell's Kohn–Sham level without a hole, and its final-state part is the rest, which is negative where the hole is better screened. Satellites, multiplets and vibrations are left out.", "method": "Plane-wave PAW DFT in VASP 6.6.1, in r²SCAN, HSE06 and PBEsol, all on that one structure, with a cutoff of 450 eV, real-space projectors, Gaussian smearing of 0.05 eV, the Γ point, and the Coulomb kernel cut off across the vacuum. The PAW files are O, Si_GW, H, Fe_sv_GW and S_GW. Each energy is the difference of two self-consistent total energies, with and without the hole (ΔSCF). The hole is spherical and has no spin, and the rest of the core is frozen. The runs are spin-polarised, with the total moment held at 4 μB. The electron leaves the slab. Our own classical correction turns the thin slab, with a hole in every cell, into a thick solid with one hole. It treats the hole as a charge in a layered dielectric (after Komsa and Pasquarello, Phys. Rev. Lett. 110, 095505, 2013), whose permittivity is the slab's own answer to a field in r²SCAN. With a hole the bands' fillings are held, with few or no empty bands, so VASP's warnings of too few bands and of their order are expected. The energy is minimised until a step gains under 3 meV, or for at most 21 steps (twice, if those still gain over 30), in PBEsol from the ground state's orbitals, and then in each other functional from the last one's. That aims at the state which grows out of the ground state, though where the hole pulls an empty level down, electrons can drift into it. Charges are Bader's, from critic2, and count the hole's own. They're only a rough guide to a shift, since a hole makes its atom's basin swell, and the border between two atoms of one element moves easily. So a species' gain of Bader electrons overstates what the hole draws from the slab, most of all where its atom is bonded to the surface. A bond here is a distance within about 0.4 Å of the sum of two covalent radii.", "scale": "The calculation gives only differences, so each functional is made to match one measured line of each element, which no shift depends on: Fe 2p3/2 at 706.8 eV from the Fermi level in LaFePO (as given by Kamihara et al., 2008), with HSE06 made to match r²SCAN on Fe(CO)5 gas instead; S 2p3/2 at 170.2 eV in H2S gas (as given by Jolly, 1980); O 1s at 539.9 eV in H2O gas (as given by Ozaki et al., 2016); Si 2p3/2 at 107.1 eV in SiH4 gas (our estimate from the 107.3 eV that Ozaki et al., 2016 give for Si 2p, which we take for the doublet's centre). ", "known_errors": "Our lab check was on OH, water and small molecules on oxides, half of them on TiO₂. r²SCAN missed 14 measured shifts between two lines of one element in one sample by 0.30 eV on average, or 11% of their mean size (HSE06 by 0.31 eV and PBEsol by 0.29 eV), and by 1.1 at most, and had the right sign in 14 of the 14 of 0.2 eV or more. It missed 4 distances between lines of unlike elements by 0.34 eV on average, or 0.16% (HSE06 by 0.26 eV and PBEsol by 0.53 eV), and by 0.5 at most. That met our own marks. It had no case like this one, with such a species on this sort of substrate, so these values' errors may be larger. A transition metal's own line in a compound is less sure: r²SCAN missed 6 measured shifts of Ti, Cr, Fe and Co between gases by 0.45 eV on average, or 18% (HSE06 by 0.30 eV). The scale of Fe is set in a metallic crystal, and carries over to other materials less well. On such scales r²SCAN's binding energies of gases were off from measurements by -0.1 to +0.1 eV for Sn, -1.2 to -0.3 eV for Ti, -1.1 to -0.3 eV for Cr, +0.3 to +0.4 eV for Fe and +0.2 to +0.9 eV for Co (at most 0.3%), and no other element was tested. A distance between such a line and another element's has that error too, and shifts between like compounds should be surer. On the molecules by which we chose the PAW files, r²SCAN's shifts differed on average from those of all-electron PySCF, whose whole core relaxes, by 0.02 eV for Fe (1%; 2 molecules; 0.02 eV in the final-state part alone), 0.29 eV for S (6%; 6 molecules; 0.05 eV in the final-state part alone), 0.03 eV for O (2%; 8 molecules; 0.05 eV in the final-state part alone) and 0.18 eV for Si (7%; 6 molecules; 0.11 eV in the final-state part alone). In tests on a few insulators and semiconductors, a line moved by 0.03 eV on average and 0.16 at most with the holes twice as far apart, at the same coverage (21 holes, in PBEsol); by 0.03 eV on average and 0.10 at most with a thicker slab (9 holes, in PBEsol); by 0.01 eV on average and 0.08 at most with a finer k-mesh (15 holes, in PBEsol); by 0.03 eV on average and 0.13 at most with a cutoff of 600 eV and exact projectors (9 holes, in r²SCAN). Between our thin slabs of one compound, the distance of the substrate's own lines from each other varies by up to about 0.4 eV (0.7 in SrTiO₃). No shift of a surface species from a free molecule was checked against measurements, and such a one also has the error of the face's vacuum level. The lines are for this coverage, and include the field of the species in the other cells. In three PBEsol tests outside metals, a quarter of the coverage moved a line by 0.14 to 0.37 eV, or 14 to 27% of the species' change to the vacuum level. A line also depends on its structure: bonds 0.02 Å shorter moved one molecule's Hf 4f by 0.22 eV.", "substrate": {"about": "Its own lines are of a hole on one atom near the clean slab's middle, which is only 4 Å under its outermost atoms, moved by their initial-state shifts to the mean of that element's atoms there.", "binding_energy_eV": {"Si 2p3/2": {"r²SCAN": 108.64, "HSE06": 108.69, "PBEsol": 108.4}, "O 1s": {"r²SCAN": 537.97, "HSE06": 537.95, "PBEsol": 537.94}}, "electronic_permittivity_in_the_slab's_middle_in_r²SCAN": 2.2, "change_of_the_vacuum_level_from_the_clean_face's_in_r²SCAN_eV": 0.0}, "lines": [{"line": "Fe 2p3/2", "atom": "Fe1", "which_is": "Fe in FeHS, bonded to S, and to 2 O of the surface", "atoms_like_it_with_itself": 1, "bond_lengths_ang": {"S": [2.24], "surface O": [1.82, 2.08]}, "height_over_the_clean_face's_outermost_heavy_atom_ang": 0.5, "rerun": "One of its first runs failed, stalled or didn't settle. So r²SCAN and HSE06 were run again from r²SCAN's own ground state, and those are the values here. PBEsol's correction for the images takes the new dipole too. At first r²SCAN gave 715.79 eV.", "doubt": "Its energy was slow to settle, probably as electrons drifted into a level that the hole pulls down. So every functional's value may include some or all of that transfer, and a measured line may be split, or lie higher. The atom has a moment, so its measured line is split by the hole's spin, and this is only about the mean of those parts. The functionals differ by over 1 eV, which is far more than usual.", "binding_energy_eV": {"r²SCAN": 715.71, "HSE06": 716.46, "PBEsol": 715.27}, "shifts": [{"from": "free FeCp2's Fe bonded to 10 C", "eV": {"r²SCAN": 2.41, "HSE06": 2.81, "PBEsol": 2.01}, "initial-state_part_in_r²SCAN_eV": 2.11, "final-state_part_in_r²SCAN_eV": 0.3}], "in_r²SCAN": {"bader_charge_without_and_with_the_hole_e": [1.23, 1.35], "species'_gain_of_bader_electrons_with_the_hole": 0.41, "moment_without_and_with_the_hole_muB": [3.49, 2.72], "correction_for_the_hole's_images_already_included_eV": 2.14}}, {"line": "S 2p3/2", "atom": "S2", "which_is": "S in FeHS, bonded to H and Fe", "atoms_like_it_with_itself": 1, "bond_lengths_ang": {"H": [1.35], "Fe": [2.24]}, "hydrogen_bonds": ["accepted from O, 2.23 Å from the H"], "height_over_the_clean_face's_outermost_heavy_atom_ang": 2.0, "doubt": "Its energy was slow to settle, probably as electrons drifted into a level that the hole pulls down. So every functional's value may include some or all of that transfer, and a measured line may be split, or lie higher. ", "binding_energy_eV": {"r²SCAN": 168.08, "HSE06": 168.06, "PBEsol": 168.18}, "shifts": [{"from": "free H2S's S bonded to 2 H", "eV": {"r²SCAN": -2.12, "HSE06": -2.14, "PBEsol": -2.02}, "initial-state_part_in_r²SCAN_eV": -0.33, "final-state_part_in_r²SCAN_eV": -1.79}], "in_r²SCAN": {"bader_charge_without_and_with_the_hole_e": [-0.5, -0.29], "species'_gain_of_bader_electrons_with_the_hole": 0.22, "correction_for_the_hole's_images_already_included_eV": 2.21}}, {"line": "O 1s", "atom": "O3", "which_is": "surface O bonded to H and Si, and to Fe of the species", "atoms_like_it_with_itself": 1, "bond_lengths_ang": {"H": [0.96], "Si": [1.68], "species Fe": [2.08]}, "height_over_the_clean_face's_outermost_heavy_atom_ang": 0.1, "binding_energy_eV": {"r²SCAN": 540.13, "HSE06": 540.16, "PBEsol": 540.0}, "shifts": [{"from": "the substrate's own line", "eV": {"r²SCAN": 2.16, "HSE06": 2.21, "PBEsol": 2.05}, "initial-state_part_in_r²SCAN_eV": 1.83, "final-state_part_in_r²SCAN_eV": 0.33}], "in_r²SCAN": {"bader_charge_without_and_with_the_hole_e": [-1.46, -0.87], "correction_for_the_hole's_images_already_included_eV": 2.05}}, {"line": "O 1s", "atom": "O4", "which_is": "surface O bonded to Si, and to Fe of the species", "atoms_like_it_with_itself": 1, "bond_lengths_ang": {"Si": [1.6], "species Fe": [1.82]}, "height_over_the_clean_face's_outermost_heavy_atom_ang": -0.4, "binding_energy_eV": {"r²SCAN": 536.58, "HSE06": 536.51, "PBEsol": 536.67}, "shifts": [{"from": "the substrate's own line", "eV": {"r²SCAN": -1.4, "HSE06": -1.44, "PBEsol": -1.27}, "initial-state_part_in_r²SCAN_eV": -0.77, "final-state_part_in_r²SCAN_eV": -0.63}], "in_r²SCAN": {"bader_charge_without_and_with_the_hole_e": [-1.46, -0.84], "correction_for_the_hole's_images_already_included_eV": 2.03}}], "agreement_of_the_functionals": {"shifts_whose_sign_they_agree_on": 4, "shifts_whose_sign_they_disagree_on": 0, "their_mean_span": "0.31 eV, or 15% of the shifts' mean size"}, "clean_face's_top_atoms'_binding_energies_in_r²SCAN_eV": ["O bonded to H and Si, 0.3 Å deep: 538.52", "O bonded to 2 Si, 1.3 Å deep: 538.13", "O bonded to 2 Si, 1.9 Å deep: 538.04", "O bonded to 2 Si, 2.9 Å deep: 537.98"], "structure": {"about": "In Å, with z along the outward normal. The atoms with lines are numbered, and the rest of the species and the slab's nearest atoms follow.", "cell_ang": [[12.857, 0.0, 0.0], [-2.052, 12.692, 0.0], [0.0, 0.0, 21.0]], "atoms": ["Fe1 0.00 0.00 0.00", "S2 -1.62 0.25 1.53", "O3 0.64 1.93 -0.45", "O4 0.73 -1.42 -0.87", "H -2.14 -0.97 1.31", "H 0.73 2.51 0.31", "Si 0.60 -2.16 -2.28", "Si 0.77 2.65 -1.96", "H -2.72 1.29 -0.11", "O 0.91 1.42 -2.97", "O 1.22 -1.18 -3.44", "O 2.02 3.65 -1.86", "O 1.42 -3.55 -2.31", "O -0.59 3.45 -2.27", "O -0.92 -2.55 -2.68", "H 3.68 -1.79 -0.22", "O -3.00 1.80 -0.90", "Si 1.98 0.25 -3.38", "O -2.29 -0.38 -2.31", "O 3.14 0.31 -2.26"]}, "run_times": ["the ground state of a slab in VASP, in PBEsol and then r²SCAN and then HSE06, with its answer to a field (114 atoms): 4,469 s on 16 vCPUs (Intel Xeon).", "a core hole of a slab in VASP, in PBEsol and then r²SCAN and then HSE06, 4 runs (114 atoms): 2,163 to 2,859 s each on 16 vCPUs (Intel Xeon).", "a core hole of a slab in VASP, in r²SCAN and then HSE06 (114 atoms): 3,703 s on 16 vCPUs (AMD EPYC)."]}